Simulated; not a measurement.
{"conductor": "Re (hcp)", "space_group": "P6_3/mmc (194)", "shape": "a free-standing (10-11) film with both faces ending in Re that, as cut, lies 0.35 Å above the next layer", "atoms_in_the_bare_cut's_repeat": "Re6", "nominal_thickness_nm_at_r²SCAN's_lattice": 0.63, "series": ["The (10-11) films of Re (hcp) with both faces ending in Re that, as cut, lies 0.35 Å above the next layer", "Conductors' bare films of about 0.7 nm in thickness"], "about": "The ballistic conductance counts the channels that are open along the current, with the atoms at rest. It's the most that this perfect periodic structure could pass, with ideal contacts, and isn't a resistivity: a real line conducts far less once it's longer than a mean free path, and roughness can scatter its surface's states most.", "method": "Plane-wave PAW DFT in VASP, in r²SCAN, PBEsol, RPBE and PBEsol+SOC, at 450 eV, with the datasets Re, about 15 Å of vacuum and no dipole correction. The structure is r²SCAN's, and in PBEsol and RPBE it's scaled evenly to that method's own bulk volume, without being relaxed again. PBEsol+SOC adds spin–orbit coupling to PBEsol's converged potential, without further self-consistency. The self-consistent run, which gives the work function, has a Gaussian smearing of 0.06 eV, and k-points that span 60 Å or more. In its fixed potential we took the bands and their slopes at 2852 k-points in r²SCAN, on a mesh that is 3 times as fine near the Fermi level. Our own script then continued each level linearly across its cell of that mesh, found the chemical potential at 300 K, and averaged the number of open channels over the electrons' energies. The bulk's values are calculated likewise, along the same direction. The nominal thickness is that of a layer that holds the conductor's atoms at the bulk's mean volume for an atom. The excess energy is at 0 K, over as much of the bulk crystal as its atoms make. 1 fΩ m² is 10⁻¹⁵ Ω m², and one quantum is 77.5 µS.", "structure_found_by": "It's a flat cut through the crystal. It keeps r²SCAN's bulk lattice along its plane, in the shortest repeat. PBEsol relaxed all its atoms, both as cut and from a shaken start with no symmetry. The shaken one ended 0.016 eV lower, and r²SCAN then relaxed that. Longer repeats and other packings weren't searched, so it needn't be the lowest form, and a real film might reconstruct or break up. r²SCAN's relaxation has 0.1 eV of smearing, and k-points that span 40 Å or more. With those it also tried a start with parallel moments and one with mixed signs. No moment of 0.1 μB stayed that lowers the cell by 3 meV, so the final runs start with no spin.", "tests": "Our sums gave free electrons' exact conductance within 1% in one, two and three dimensions, but they can miscount at a node or a small gap, usually upwards, unless the mesh there is very fine. Several metals' bulk conductances are within about 1% of those that a second code, our DFT code, gave by another method, and CoSi's and CuAl2's within 3%. A finer mesh moved most tested bulks' by at most about 1%. In seven films, of Cu, Ru, Mo, NiAl, MoP, CoSi and NbAs, a cutoff of 600 eV, 5 Å more vacuum, denser k-points or a finer mesh for the bands moved r²SCAN's conductance by at most 1.1%, its excess energy by 0.4% and its work function by 0.03 eV (0.7%). ", "lab_check": "The conductance hasn't been checked against measurements. The work functions missed our check, on 24 clean faces of ten elements, in films of 1.5 nm or more, against Derry, Kern and Worth's recommended values (as arXiv:1902.07811 quotes them). On average r²SCAN's were 0.28 eV (5.9%) off, PBEsol's 0.20 eV (4.2%) and RPBE's 0.41 eV (8.7%), mostly too low, where our mark was 5%. Their changes between faces were 38 to 43% off, against a mark of 35%, though about 89% had the right sign.", "results": {"r²SCAN": {"ballistic_conductance_along": {"[1-210]": {"in_quanta_of_2e2_over_h_per_nm_of_width": 11.5, "per_area_of_the_cross_section_per_fOhm_m2": 1.42, "the_bulk's_per_fOhm_m2": 1.11, "over_the_bulk's": 1.27, "quanta_with_the_chemical_potential_shifted_by_eV": {"-0.2": 10.1, "-0.1": 10.4, "+0.1": 11.1, "+0.2": 11.5}, "conductivity_over_the_bulk's_if_all_states_had_one_lifetime": 1.04}, "[11-2-3]": {"in_quanta_of_2e2_over_h_per_nm_of_width": 6.9, "per_area_of_the_cross_section_per_fOhm_m2": 0.846, "the_bulk's_per_fOhm_m2": 1.4, "over_the_bulk's": 0.606, "quanta_with_the_chemical_potential_shifted_by_eV": {"-0.2": 7.86, "-0.1": 6.89, "+0.1": 6.65, "+0.2": 7.91}, "conductivity_over_the_bulk's_if_all_states_had_one_lifetime": 0.254}}, "density_of_states_at_the_chemical_potential_per_eV_and_atom_of_the_conductor": 1.08, "the_bulk's_density_of_states": 0.708, "work_function_eV": 5.0, "excess_energy_eV_per_atom": 1.037, "excess_energy_per_nominal_surface_J_m2": 3.57}, "PBEsol": {"lengths_scaled_by": 0.9967, "ballistic_conductance_along": {"[1-210]": {"in_quanta_of_2e2_over_h_per_nm_of_width": 11.8, "per_area_of_the_cross_section_per_fOhm_m2": 1.46, "the_bulk's_per_fOhm_m2": 1.16, "over_the_bulk's": 1.26, "quanta_with_the_chemical_potential_shifted_by_eV": {"-0.2": 10.5, "-0.1": 11.1, "+0.1": 11.5, "+0.2": 12.2}, "conductivity_over_the_bulk's_if_all_states_had_one_lifetime": 1.04}, "[11-2-3]": {"in_quanta_of_2e2_over_h_per_nm_of_width": 7.53, "per_area_of_the_cross_section_per_fOhm_m2": 0.926, "the_bulk's_per_fOhm_m2": 1.43, "over_the_bulk's": 0.65, "quanta_with_the_chemical_potential_shifted_by_eV": {"-0.2": 7.83, "-0.1": 7.54, "+0.1": 7.34, "+0.2": 8.96}, "conductivity_over_the_bulk's_if_all_states_had_one_lifetime": 0.293}}, "density_of_states_at_the_chemical_potential_per_eV_and_atom_of_the_conductor": 1.1, "the_bulk's_density_of_states": 0.742, "work_function_eV": 5.07, "excess_energy_eV_per_atom": 1.084, "excess_energy_per_nominal_surface_J_m2": 3.76}, "RPBE": {"lengths_scaled_by": 1.0086, "ballistic_conductance_along": {"[1-210]": {"in_quanta_of_2e2_over_h_per_nm_of_width": 11.6, "per_area_of_the_cross_section_per_fOhm_m2": 1.41, "the_bulk's_per_fOhm_m2": 1.1, "over_the_bulk's": 1.28, "quanta_with_the_chemical_potential_shifted_by_eV": {"-0.2": 10.1, "-0.1": 10.7, "+0.1": 11.2, "+0.2": 12.1}, "conductivity_over_the_bulk's_if_all_states_had_one_lifetime": 1.05}, "[11-2-3]": {"in_quanta_of_2e2_over_h_per_nm_of_width": 7.18, "per_area_of_the_cross_section_per_fOhm_m2": 0.873, "the_bulk's_per_fOhm_m2": 1.38, "over_the_bulk's": 0.633, "quanta_with_the_chemical_potential_shifted_by_eV": {"-0.2": 7.81, "-0.1": 7.27, "+0.1": 7.08, "+0.2": 8.88}, "conductivity_over_the_bulk's_if_all_states_had_one_lifetime": 0.277}}, "density_of_states_at_the_chemical_potential_per_eV_and_atom_of_the_conductor": 1.16, "the_bulk's_density_of_states": 0.775, "work_function_eV": 4.81, "excess_energy_eV_per_atom": 0.938, "excess_energy_per_nominal_surface_J_m2": 3.17}, "PBEsol+SOC": {"lengths_scaled_by": 0.9967, "ballistic_conductance_along": {"[1-210]": {"in_quanta_of_2e2_over_h_per_nm_of_width": 10.3, "per_area_of_the_cross_section_per_fOhm_m2": 1.27, "the_bulk's_per_fOhm_m2": 0.973, "over_the_bulk's": 1.31, "quanta_with_the_chemical_potential_shifted_by_eV": {"-0.2": 9.77, "-0.1": 9.42, "+0.1": 10.6, "+0.2": 11.2}, "conductivity_over_the_bulk's_if_all_states_had_one_lifetime": 1.09}, "[11-2-3]": {"in_quanta_of_2e2_over_h_per_nm_of_width": 6.19, "per_area_of_the_cross_section_per_fOhm_m2": 0.762, "the_bulk's_per_fOhm_m2": 0.987, "over_the_bulk's": 0.772, "quanta_with_the_chemical_potential_shifted_by_eV": {"-0.2": 6.42, "-0.1": 5.89, "+0.1": 6.2, "+0.2": 7.55}, "conductivity_over_the_bulk's_if_all_states_had_one_lifetime": 0.324}}, "density_of_states_at_the_chemical_potential_per_eV_and_atom_of_the_conductor": 1.19, "the_bulk's_density_of_states": 0.667}}, "agreement_on_the_conductance_per_area": {"[1-210]": {"range_across_methods_as_percent_of_their_mean": 13, "it_is": "above the bulk's in every method"}, "[11-2-3]": {"range_across_methods_as_percent_of_their_mean": 19, "it_is": "below the bulk's in every method"}}, "inside_the_film": {"about": "In r²SCAN. The shares of the conductance along [1-210] weigh each state by its projections on the atoms' spheres, which favour d orbitals.", "layers": 6, "spacings_of_the_top_layers_in_the_bulk_and_here_A": [[0.351, 0.229], [1.755, 1.864], [0.351, 0.158]], "percent_of_the_conductance_by_layer_from_the_top": [["Re", 18.9], ["Re", 18.8], ["Re", 12.3], ["Re", 12.3], ["Re", 18.7], ["Re", 18.9]]}, "structure_in_r²SCAN": {"repeat_A": [[2.7583, 0.0, 0.0], [1.3791, 5.0611, 0.0]], "currents'_directions": {"[1-210]": [1.0, 0.0, 0.0], "[11-2-3]": [0.263, -0.965, 0.0]}, "atoms_A": [["Re", 4.263, 7.545, 7.593], ["Re", 4.028, 4.935, 7.822], ["Re", 2.758, 6.431, 9.685], ["Re", 2.758, 3.698, 9.843], ["Re", 4.028, 5.194, 11.707], ["Re", 1.504, 2.584, 11.935]]}, "run_times": ["r²SCAN relaxation of a bulk crystal, in VASP, 2 runs (2 atoms): 23 to 32 s each on 16 vCPUs (AMD EPYC).", "r²SCAN bands of a bulk crystal, in VASP (2 atoms): 216 s on 16 vCPUs (AMD EPYC).", "PBEsol relaxation of a bulk crystal, in VASP, 2 runs (2 atoms): 10 to 29 s each on 16 vCPUs (AMD EPYC).", "PBEsol bands of a bulk crystal, in VASP (2 atoms): 91 s on 16 vCPUs (Intel Xeon).", "RPBE relaxation of a bulk crystal, in VASP, 2 runs (2 atoms): 10 to 31 s each on 16 vCPUs (AMD EPYC, Intel Xeon).", "RPBE bands of a bulk crystal, in VASP (2 atoms): 67 s on 16 vCPUs (AMD EPYC).", "PBEsol bands with spin–orbit coupling of a bulk crystal, in VASP (2 atoms): 320 s on 16 vCPUs (Intel Xeon).", "PBEsol relaxation of a film, in VASP, 2 runs (6 atoms): 116 to 294 s each on 16 vCPUs (AMD EPYC, Intel Xeon).", "r²SCAN relaxation of a film, in VASP (6 atoms): 689 s on 16 vCPUs (Intel Xeon).", "r²SCAN single point of a film, in VASP, 2 runs (6 atoms): 561 to 637 s each on 16 vCPUs (AMD EPYC).", "r²SCAN bands of a film, in VASP (6 atoms): 10,139 s on 16 vCPUs (AMD EPYC).", "r²SCAN single point of a bulk crystal, in VASP (2 atoms): 334 s on 16 vCPUs (AMD EPYC).", "PBEsol bands of a film, in VASP (6 atoms): 4,977 s on 16 vCPUs (AMD EPYC).", "PBEsol single point of a bulk crystal, in VASP (2 atoms): 281 s on 16 vCPUs (AMD EPYC).", "RPBE bands of a film, in VASP (6 atoms): 5,282 s on 16 vCPUs (AMD EPYC).", "RPBE single point of a bulk crystal, in VASP (2 atoms): 279 s on 16 vCPUs (Intel Xeon).", "PBEsol bands with spin–orbit coupling of a film, in VASP (6 atoms): 18,835 s on 16 vCPUs (AMD EPYC)."]}